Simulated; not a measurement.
{"material": "amorphous Si₁O₁.₂₂N₀.₅₂ on 4H-SiC", "family": "amorphous insulators on GaN and silicon carbide", "design": {"channel": "4H-SiC", "host": "Si", "guest": "Si", "share": 0.4, "nitrogen": 0.3}, "what": "one periodic stack of amorphous Si₁O₁.₂₂N₀.₅₂ and 4H-SiC(0001), with two interfaces", "formula": "C120H24N24O58Si161", "method": "Quenched from the melt with the learned potential PET-MAD, and partly relaxed in r²SCAN with the channel's inner planes held. The barriers use this stack's line-up, HSE06 edges for the channel, and dielectric-dependent PBE0 edges for the vibrating glass. The channel is two mirrored halves, whose backs are capped with hydrogen and face each other across a gap.", "check_against_measurements": {"summary": "Barriers for holes were compared with 18 photoemission values from three groups, mostly of simple oxides on GaN. A change of insulator within one group's values was 0.63 eV off, against 1.03 eV for predicting no change, but among the metal oxides alone it was hardly better than predicting no change. Barriers for electrons failed the same check (1.6 eV off, no better than no change), and oxynitrides, the interface's own dipole and the other properties are unchecked.", "properties": {"barrier for holes": {"bar": "missed, with an error in a change of 0.63 eV, where 0.5 was allowed and predicting no change gives 1.03", "least_change_taken_as_resolved": "0.65 eV"}}, "failed": {"barrier for electrons": "an error in a change of 1.63 eV, against a bar of 0.50 and 1.60 for predicting no change"}}, "known_limit": "Against 12 measured cases on GaN and SiC, ten of this method's conduction edges were within about 0.8 eV, as often high as low. MgO's was about 3 eV too low, and that of an oxide of Al and Ti 1.5 eV too high. So a change in the barrier for electrons between insulators was no better than predicting none.", "caveats": ["By our own rule, a cell is partly crystallised if its cations' strongest Bragg peak is over half a perfect crystal's. Glassy ones have 0.15 to 0.4 of it, and some lie between.", "The hybrid's gaps of these glasses can miss those of real films by about 2 eV either way. Silica's is 9.9 eV against a measured 8.9 (Afanas'ev and Stesmans, 2000), and MgO's barriers on GaN are 2.3 eV for holes and 0.1 for electrons, against a measured 1.2 and 2.8 (Supardan and colleagues, 2019)."], "against_photoemission": "This very pair wasn't compared. In the check's SiO₂ on 4H-SiC, the insulator's conduction edge over the channel's valence edge is 0.13 eV above one group's measured value, and the barrier for holes is 0.88 eV above one group's measured value. Nitrogen moves the valence edge, and this design may miss by another amount.", "quench_ps": 13.8, "partly_crystallised": false, "strongest_bragg_peak_of_the_cations": 0.275, "barriers_ev": {"electrons": 2.798, "holes": 0.642}, "r2scan_gap_at_one_k_point_ev": 0.237, "largest_force_left_ev_angstrom": 0.046, "structure_from_learned_potential": {"lattice_angstrom": [[9.228, 5.328, 0.0], [-9.228, 5.328, 0.0], [0.0, 0.0, 46.51]], "sites_fractional": [["Si", 0.9899, 0.4929, 0.5892], ["Si", 0.1647, 0.8329, 0.5919], ["Si", 0.9975, 0.9994, 0.5863], ["Si", 0.1557, 0.3319, 0.5904], ["Si", 0.3332, 0.6652, 0.5933], ["Si", 0.3263, 0.1671, 0.5859], ["Si", 0.4981, 0.4987, 0.5895], ["Si", 0.6735, 0.8383, 0.5929], ["Si", 0.4957, 0.0019, 0.587], ["Si", 0.6562, 0.3277, 0.5906], ["Si", 0.824, 0.6576, 0.5908], ["Si", 0.8277, 0.1634, 0.5886], ["C", 0.1644, 0.6642, 0.5787], ["C", 0.3255, 0.9966, 0.5746], ["C", 0.1616, 0.1697, 0.5749], ["C", 0.3289, 0.4982, 0.5781], ["C", 0.5001, 0.8322, 0.5787], ["C", 0.4965, 0.3334, 0.5745], ["C", 0.6648, 0.6686, 0.5769], ["C", 0.8302, 0.9996, 0.5748], ["C", 0.6643, 0.1677, 0.5752], ["C", 0.8253, 0.4952, 0.5765], ["C", 0.995, 0.8262, 0.5771], ["C", 0.9935, 0.3305, 0.575], ["Si", 0.1669, 0.6667, 0.5363], ["Si", 0.3313, 0.9986, 0.5346], ["Si", 0.1659, 0.1681, 0.5345], ["Si", 0.3324, 0.4999, 0.536], ["Si", 0.5003, 0.8323, 0.5362], ["Si", 0.5002, 0.3338, 0.5346], ["Si", 0.6668, 0.6678, 0.5358], ["Si", 0.832, 0.9996, 0.5348], ["Si", 0.6667, 0.1678, 0.5348], ["Si", 0.8313, 0.4988, 0.5354], ["Si", 0.9989, 0.8309, 0.5356], ["Si", 0.9989, 0.3326, 0.5348], ["C", 0.1667, 0.5, 0.5217], ["C", 0.3333, 0.8333, 0.5217], ["C", 0.1667, 1.0, 0.5217], ["C", 0.3333, 0.3333, 0.5217], ["C", 0.5, 0.6667, 0.5217], ["C", 0.5, 0.1667, 0.5217], ["C", 0.6667, 0.5, 0.5217], ["C", 0.8333, 0.8333, 0.5217], ["C", 0.6667, 1.0, 0.5217], ["C", 0.8333, 0.3333, 0.5217], ["C", 0.0, 0.6667, 0.5217], ["C", 0.0, 0.1667, 0.5217], ["Si", 0.1667, 0.5, 0.4809], ["Si", 0.3333, 0.8333, 0.4809], ["Si", 0.1667, 1.0, 0.4809], ["Si", 0.3333, 0.3333, 0.4809], ["Si", 0.5, 0.6667, 0.4809], ["Si", 0.5, 0.1667, 0.4809], ["Si", 0.6667, 0.5, 0.4809], ["Si", 0.8333, 0.8333, 0.4809], ["Si", 0.6667, 1.0, 0.4809], ["Si", 0.8333, 0.3333, 0.4809], ["Si", 0.0, 0.6667, 0.4809], ["Si", 0.0, 0.1667, 0.4809], ["C", 0.1667, 0.6667, 0.4674], ["C", 0.3333, 0.0, 0.4674], ["C", 0.1667, 0.1667, 0.4674], ["C", 0.3333, 0.5, 0.4674], ["C", 0.5, 0.8333, 0.4674], ["C", 0.5, 0.3333, 0.4674], ["C", 0.6667, 0.6667, 0.4674], ["C", 0.8333, 0.0, 0.4674], ["C", 0.6667, 0.1667, 0.4674], ["C", 0.8333, 0.5, 0.4674], ["C", 0.0, 0.8333, 0.4674], ["C", 0.0, 0.3333, 0.4674], ["Si", 0.1667, 0.6667, 0.4268], ["Si", 0.3333, 0.0, 0.4268], ["Si", 0.1667, 0.1667, 0.4268], ["Si", 0.3333, 0.5, 0.4268], ["Si", 0.5, 0.8333, 0.4268], ["Si", 0.5, 0.3333, 0.4268], ["Si", 0.6667, 0.6667, 0.4268], ["Si", 0.8333, 0.0, 0.4268], ["Si", 0.6667, 0.1667, 0.4268], ["Si", 0.8333, 0.5, 0.4268], ["Si", 0.0, 0.8333, 0.4268], ["Si", 0.0, 0.3333, 0.4268], ["C", 1.0, 0.5, 0.4134], ["C", 0.1667, 0.8333, 0.4134], ["C", 0.0, 0.0, 0.4134], ["C", 0.1667, 0.3333, 0.4134], ["C", 0.3333, 0.6667, 0.4134], ["C", 0.3333, 0.1667, 0.4134], ["C", 0.5, 0.5, 0.4134], ["C", 0.6667, 0.8333, 0.4134], ["C", 0.5, 1.0, 0.4134], ["C", 0.6667, 0.3333, 0.4134], ["C", 0.8333, 0.6667, 0.4134], ["C", 0.8333, 0.1667, 0.4134], ["Si", 1.0, 0.5, 0.3727], ["Si", 0.1667, 0.8333, 0.3727], ["Si", 0.0, 0.0, 0.3727], ["Si", 0.1667, 0.3333, 0.3727], ["Si", 0.3333, 0.6667, 0.3727], ["Si", 0.3333, 0.1667, 0.3727], ["Si", 0.5, 0.5, 0.3727], ["Si", 0.6667, 0.8333, 0.3727], ["Si", 0.5, 1.0, 0.3727], ["Si", 0.6667, 0.3333, 0.3727], ["Si", 0.8333, 0.6667, 0.3727], ["Si", 0.8333, 0.1667, 0.3727], ["C", 0.1667, 0.6667, 0.3591], ["C", 0.3333, 0.0, 0.3591], ["C", 0.1667, 0.1667, 0.3591], ["C", 0.3333, 0.5, 0.3591], ["C", 0.5, 0.8333, 0.3591], ["C", 0.5, 0.3333, 0.3591], ["C", 0.6667, 0.6667, 0.3591], ["C", 0.8333, 0.0, 0.3591], ["C", 0.6667, 0.1667, 0.3591], ["C", 0.8333, 0.5, 0.3591], ["C", 0.0, 0.8333, 0.3591], ["C", 0.0, 0.3333, 0.3591], ["H", 0.1667, 0.6667, 0.3361], ["H", 0.3333, 0.0, 0.3361], ["H", 0.1667, 0.1667, 0.3361], ["H", 0.3333, 0.5, 0.3361], ["H", 0.5, 0.8333, 0.3361], ["H", 0.5, 0.3333, 0.3361], ["H", 0.6667, 0.6667, 0.3361], ["H", 0.8333, 0.0, 0.3361], ["H", 0.6667, 0.1667, 0.3361], ["H", 0.8333, 0.5, 0.3361], ["H", 0.0, 0.8333, 0.3361], ["H", 0.0, 0.3333, 0.3361], ["Si", 0.0108, 0.5053, 0.0011], ["Si", 0.1692, 0.8454, 0.0004], ["Si", 0.0009, 0.0074, 0.0025], ["Si", 0.1693, 0.3362, 0.0043], ["Si", 0.3418, 0.6845, 0.9992], ["Si", 0.3356, 0.1713, 0.0009], ["Si", 0.5019, 0.5061, 0.9991], ["Si", 0.6761, 0.8381, 0.001], ["Si", 0.5062, 0.0156, 0.9994], ["Si", 0.6717, 0.3455, 0.9988], ["Si", 0.8385, 0.6739, 0.9976], ["Si", 0.8341, 0.1687, 0.0035], ["C", 0.1724, 0.6773, 0.0129], ["C", 0.3375, 0.0058, 0.0143], ["C", 0.1702, 0.1697, 0.015], ["C", 0.3375, 0.5109, 0.0126], ["C", 0.5097, 0.8459, 0.0121], ["C", 0.5025, 0.3399, 0.013], ["C", 0.67, 0.668, 0.0131], ["C", 0.8356, 0.0034, 0.0159], ["C", 0.6707, 0.1781, 0.0137], ["C", 0.8409, 0.5082, 0.0112], ["C", 0.9994, 0.838, 0.0135], ["C", 0.0019, 0.3369, 0.0155], ["Si", 0.168, 0.6689, 0.0541], ["Si", 0.3342, 0.0008, 0.0544], ["Si", 0.1673, 0.1664, 0.0551], ["Si", 0.3348, 0.5028, 0.0541], ["Si", 0.5016, 0.8358, 0.0537], ["Si", 0.5005, 0.3344, 0.054], ["Si", 0.6674, 0.6664, 0.054], ["Si", 0.8335, 0.9999, 0.0555], ["Si", 0.6666, 0.1687, 0.0543], ["Si", 0.8343, 0.5015, 0.0535], ["Si", 0.9991, 0.8334, 0.0542], ["Si", 0.9999, 0.3339, 0.0554], ["C", 0.1667, 0.5, 0.0676], ["C", 0.3333, 0.8333, 0.0676], ["C", 0.1667, 1.0, 0.0676], ["C", 0.3333, 0.3333, 0.0676], ["C", 0.5, 0.6667, 0.0676], ["C", 0.5, 0.1667, 0.0676], ["C", 0.6667, 0.5, 0.0676], ["C", 0.8333, 0.8333, 0.0676], ["C", 0.6667, 1.0, 0.0676], ["C", 0.8333, 0.3333, 0.0676], ["C", 0.0, 0.6667, 0.0676], ["C", 0.0, 0.1667, 0.0676], ["Si", 0.1667, 0.5, 0.1083], ["Si", 0.3333, 0.8333, 0.1083], ["Si", 0.1667, 1.0, 0.1083], ["Si", 0.3333, 0.3333, 0.1083], ["Si", 0.5, 0.6667, 0.1083], ["Si", 0.5, 0.1667, 0.1083], ["Si", 0.6667, 0.5, 0.1083], ["Si", 0.8333, 0.8333, 0.1083], ["Si", 0.6667, 1.0, 0.1083], ["Si", 0.8333, 0.3333, 0.1083], ["Si", 0.0, 0.6667, 0.1083], ["Si", 0.0, 0.1667, 0.1083], ["C", 0.1667, 0.6667, 0.1218], ["C", 0.3333, 0.0, 0.1218], ["C", 0.1667, 0.1667, 0.1218], ["C", 0.3333, 0.5, 0.1218], ["C", 0.5, 0.8333, 0.1218], ["C", 0.5, 0.3333, 0.1218], ["C", 0.6667, 0.6667, 0.1218], ["C", 0.8333, 0.0, 0.1218], ["C", 0.6667, 0.1667, 0.1218], ["C", 0.8333, 0.5, 0.1218], ["C", 0.0, 0.8333, 0.1218], ["C", 0.0, 0.3333, 0.1218], ["Si", 0.1667, 0.6667, 0.1624], ["Si", 0.3333, 0.0, 0.1624], ["Si", 0.1667, 0.1667, 0.1624], ["Si", 0.3333, 0.5, 0.1624], ["Si", 0.5, 0.8333, 0.1624], ["Si", 0.5, 0.3333, 0.1624], ["Si", 0.6667, 0.6667, 0.1624], ["Si", 0.8333, 0.0, 0.1624], ["Si", 0.6667, 0.1667, 0.1624], ["Si", 0.8333, 0.5, 0.1624], ["Si", 0.0, 0.8333, 0.1624], ["Si", 0.0, 0.3333, 0.1624], ["C", 1.0, 0.5, 0.1758], ["C", 0.1667, 0.8333, 0.1758], ["C", 0.0, 0.0, 0.1758], ["C", 0.1667, 0.3333, 0.1758], ["C", 0.3333, 0.6667, 0.1758], ["C", 0.3333, 0.1667, 0.1758], ["C", 0.5, 0.5, 0.1758], ["C", 0.6667, 0.8333, 0.1758], ["C", 0.5, 1.0, 0.1758], ["C", 0.6667, 0.3333, 0.1758], ["C", 0.8333, 0.6667, 0.1758], ["C", 0.8333, 0.1667, 0.1758], ["Si", 1.0, 0.5, 0.2165], ["Si", 0.1667, 0.8333, 0.2165], ["Si", 0.0, 0.0, 0.2165], ["Si", 0.1667, 0.3333, 0.2165], ["Si", 0.3333, 0.6667, 0.2165], ["Si", 0.3333, 0.1667, 0.2165], ["Si", 0.5, 0.5, 0.2165], ["Si", 0.6667, 0.8333, 0.2165], ["Si", 0.5, 1.0, 0.2165], ["Si", 0.6667, 0.3333, 0.2165], ["Si", 0.8333, 0.6667, 0.2165], ["Si", 0.8333, 0.1667, 0.2165], ["C", 0.1667, 0.6667, 0.2301], ["C", 0.3333, 0.0, 0.2301], ["C", 0.1667, 0.1667, 0.2301], ["C", 0.3333, 0.5, 0.2301], ["C", 0.5, 0.8333, 0.2301], ["C", 0.5, 0.3333, 0.2301], ["C", 0.6667, 0.6667, 0.2301], ["C", 0.8333, 0.0, 0.2301], ["C", 0.6667, 0.1667, 0.2301], ["C", 0.8333, 0.5, 0.2301], ["C", 0.0, 0.8333, 0.2301], ["C", 0.0, 0.3333, 0.2301], ["H", 0.1667, 0.6667, 0.2531], ["H", 0.3333, 0.0, 0.2531], ["H", 0.1667, 0.1667, 0.2531], ["H", 0.3333, 0.5, 0.2531], ["H", 0.5, 0.8333, 0.2531], ["H", 0.5, 0.3333, 0.2531], ["H", 0.6667, 0.6667, 0.2531], ["H", 0.8333, 0.0, 0.2531], ["H", 0.6667, 0.1667, 0.2531], ["H", 0.8333, 0.5, 0.2531], ["H", 0.0, 0.8333, 0.2531], ["H", 0.0, 0.3333, 0.2531], ["O", 0.0597, 0.9247, 0.8612], ["O", 0.9649, 0.4637, 0.6239], ["Si", 0.431, 0.8158, 0.8252], ["O", 0.5604, 0.5991, 0.8679], ["N", 0.0311, 0.9023, 0.668], ["Si", 0.3016, 0.8305, 0.7706], ["Si", 0.296, 0.3547, 0.746], ["O", 0.2794, 0.7432, 0.9086], ["N", 0.3684, 0.0482, 0.6652], ["O", 0.361, 0.5111, 0.8235], ["Si", 0.1325, 0.0561, 0.8837], ["N", 0.836, 0.3165, 0.7743], ["O", 0.8227, 0.2033, 0.8857], ["N", 0.0673, 0.4789, 0.8775], ["Si", 0.2698, 0.5396, 0.7967], ["Si", 0.2146, 0.6696, 0.8765], ["Si", 0.9315, 0.3614, 0.9002], ["Si", 0.7915, 0.3581, 0.739], ["O", 0.8286, 0.1448, 0.969], ["O", 0.0068, 0.0035, 0.6206], ["O", 0.1261, 0.3364, 0.6255], ["O", 0.6699, 0.5563, 0.9158], ["O", 0.9605, 0.1397, 0.7681], ["O", 0.2452, 0.5099, 0.9299], ["O", 0.18, 0.8601, 0.7847], ["N", 0.4108, 0.3736, 0.717], ["Si", 0.3536, 0.6819, 0.9306], ["N", 0.3326, 0.7323, 0.7958], ["Si", 0.7709, 0.5077, 0.9389], ["N", 0.0938, 0.4823, 0.8106], ["O", 0.6783, 0.0073, 0.7644], ["N", 0.8727, 0.0121, 0.6704], ["Si", 0.8927, 0.9043, 0.6453], ["O", 0.0013, 0.0241, 0.7204], ["Si", 0.5188, 0.0824, 0.6855], ["N", 0.7158, 0.8674, 0.6301], ["O", 0.8566, 0.4534, 0.9171], ["O", 0.4941, 0.0304, 0.621], ["O", 0.3424, 0.6635, 0.6291], ["O", 0.3004, 0.1727, 0.8738], ["O", 0.3571, 0.4778, 0.6675], ["Si", 0.0261, 0.3848, 0.6448], ["O", 0.356, 0.7226, 0.9644], ["Si", 0.4749, 0.6397, 0.8441], ["Si", 0.5028, 0.5291, 0.929], ["Si", 0.9348, 0.4654, 0.7945], ["N", 0.365, 0.7078, 0.8571], ["O", 0.6925, 0.1868, 0.7301], ["N", 0.9873, 0.2868, 0.9273], ["O", 0.2097, 0.1822, 0.7554], ["Si", 0.0425, 0.4016, 0.6974], ["N", 0.5829, 0.7875, 0.824], ["O", 0.4997, 0.5114, 0.9636], ["Si", 0.8629, 0.0699, 0.8863], ["Si", 0.4983, 0.1887, 0.9496], ["O", 0.2586, 0.7441, 0.7398], ["O", 0.5351, 0.988, 0.8332], ["O", 0.9389, 0.7669, 0.8176], ["O", 0.4397, 0.9941, 0.7676], ["Si", 0.8435, 0.8567, 0.9463], ["O", 0.7971, 0.6263, 0.6268], ["N", 0.8372, 0.6774, 0.9584], ["O", 0.5893, 0.3745, 0.8739], ["O", 0.638, 0.0574, 0.6679], ["Si", 0.9882, 0.7627, 0.8499], ["Si", 0.5693, 0.0365, 0.744], ["Si", 0.441, 0.2724, 0.8923], ["Si", 0.038, 0.0577, 0.7538], ["O", 0.1632, 0.8729, 0.9659], ["N", 0.2942, 0.4701, 0.7675], ["N", 0.1074, 0.702, 0.8536], ["N", 0.3325, 0.1614, 0.9637], ["O", 0.1669, 0.3662, 0.7127], ["N", 0.8341, 0.9799, 0.9205], ["Si", 0.6732, 0.5486, 0.8766], ["Si", 0.458, 0.1502, 0.6353], ["O", 0.9513, 0.4221, 0.7222], ["O", 0.8376, 0.655, 0.869], ["N", 0.9994, 0.0128, 0.964], ["N", 0.6567, 0.3548, 0.9609], ["O", 0.9332, 0.2826, 0.6729], ["O", 0.7067, 0.8356, 0.9665], ["Si", 0.588, 0.3985, 0.7067], ["O", 0.8715, 0.4621, 0.8284], ["N", 0.4695, 0.9652, 0.7137], ["O", 0.3856, 0.7152, 0.6887], ["O", 0.8043, 0.0987, 0.8135], ["Si", 0.3216, 0.8009, 0.7073], ["N", 0.133, 0.5177, 0.6696], ["Si", 0.3119, 0.6017, 0.6621], ["O", 0.501, 0.6779, 0.9219], ["Si", 0.6829, 0.9667, 0.8323], ["O", 0.3277, 0.1665, 0.6209], ["O", 0.1957, 0.8021, 0.6878], ["O", 0.9771, 0.8977, 0.7687], ["Si", 0.2882, 0.351, 0.6908], ["O", 0.4038, 0.3796, 0.9123], ["O", 0.0338, 0.1351, 0.88], ["Si", 0.0323, 0.5168, 0.8422], ["Si", 0.7516, 0.0316, 0.6496], ["O", 0.754, 0.9606, 0.863], ["O", 0.4896, 0.1872, 0.9151], ["O", 0.6359, 0.4983, 0.6758], ["Si", 0.1711, 0.0146, 0.9491], ["O", 0.5165, 0.5011, 0.6245], ["N", 0.621, 0.3184, 0.6288], ["O", 0.0399, 0.4975, 0.9664], ["O", 0.1826, 0.1893, 0.6791], ["Si", 0.1076, 0.4119, 0.9488], ["Si", 0.1908, 0.8998, 0.6608], ["Si", 0.0061, 0.7809, 0.7855], ["O", 0.514, 0.0559, 0.9646], ["Si", 0.0289, 0.0423, 0.6864], ["O", 0.1549, 0.3209, 0.9696], ["Si", 0.9202, 0.1216, 0.9439], ["Si", 0.8202, 0.1448, 0.7791], ["N", 0.1316, 0.9921, 0.9158], ["Si", 0.6444, 0.4856, 0.6412], ["O", 0.95, 0.6097, 0.7779], ["O", 0.568, 0.2492, 0.6916], ["O", 0.1724, 0.8362, 0.6275], ["O", 0.8242, 0.1601, 0.6242], ["N", 0.7016, 0.4445, 0.7341]]}, "structure_after_r2scan": {"lattice_angstrom": [[9.228, 5.328, 0.0], [-9.228, 5.328, 0.0], [0.0, 0.0, 46.51]], "sites_fractional": [["Si", 0.9902, 0.4911, 0.5885], ["Si", 0.1648, 0.8304, 0.5915], ["Si", 0.9983, 0.9973, 0.5861], ["Si", 0.1557, 0.3298, 0.5896], ["Si", 0.3331, 0.6618, 0.5928], ["Si", 0.327, 0.165, 0.5861], ["Si", 0.4984, 0.4967, 0.5893], ["Si", 0.6745, 0.8362, 0.5926], ["Si", 0.4957, 0.0001, 0.5867], ["Si", 0.6566, 0.3256, 0.5902], ["Si", 0.8241, 0.656, 0.5904], ["Si", 0.8277, 0.1606, 0.588], ["C", 0.1646, 0.6621, 0.5784], ["C", 0.3256, 0.9948, 0.5744], ["C", 0.1624, 0.1676, 0.5748], ["C", 0.3294, 0.496, 0.5776], ["C", 0.4999, 0.8304, 0.5786], ["C", 0.4963, 0.3314, 0.5743], ["C", 0.6646, 0.6664, 0.5766], ["C", 0.8313, 0.9977, 0.5745], ["C", 0.6645, 0.1655, 0.5748], ["C", 0.8257, 0.4938, 0.5761], ["C", 0.9952, 0.8245, 0.5767], ["C", 0.9933, 0.3286, 0.5745], ["Si", 0.167, 0.6662, 0.5363], ["Si", 0.3312, 0.9983, 0.5347], ["Si", 0.1661, 0.1678, 0.5346], ["Si", 0.3326, 0.4993, 0.536], ["Si", 0.5003, 0.832, 0.5363], ["Si", 0.5, 0.3334, 0.5347], ["Si", 0.6668, 0.6675, 0.5358], ["Si", 0.8322, 0.9992, 0.5348], ["Si", 0.6669, 0.1676, 0.5348], ["Si", 0.8313, 0.4985, 0.5354], ["Si", 0.9989, 0.8304, 0.5356], ["Si", 0.9987, 0.3321, 0.5347], ["C", 0.1667, 0.5, 0.5217], ["C", 0.3333, 0.8333, 0.5217], ["C", 0.1667, 1.0, 0.5217], ["C", 0.3333, 0.3333, 0.5217], ["C", 0.5, 0.6667, 0.5217], ["C", 0.5, 0.1667, 0.5217], ["C", 0.6667, 0.5, 0.5217], ["C", 0.8333, 0.8333, 0.5217], ["C", 0.6667, 1.0, 0.5217], ["C", 0.8333, 0.3333, 0.5217], ["C", 0.0, 0.6667, 0.5217], ["C", 0.0, 0.1667, 0.5217], ["Si", 0.1667, 0.5, 0.4809], ["Si", 0.3333, 0.8333, 0.4809], ["Si", 0.1667, 1.0, 0.4809], ["Si", 0.3333, 0.3333, 0.4809], ["Si", 0.5, 0.6667, 0.4809], ["Si", 0.5, 0.1667, 0.4809], ["Si", 0.6667, 0.5, 0.4809], ["Si", 0.8333, 0.8333, 0.4809], ["Si", 0.6667, 1.0, 0.4809], ["Si", 0.8333, 0.3333, 0.4809], ["Si", 0.0, 0.6667, 0.4809], ["Si", 0.0, 0.1667, 0.4809], ["C", 0.1667, 0.6667, 0.4674], ["C", 0.3333, 0.0, 0.4674], ["C", 0.1667, 0.1667, 0.4674], ["C", 0.3333, 0.5, 0.4674], ["C", 0.5, 0.8333, 0.4674], ["C", 0.5, 0.3333, 0.4674], ["C", 0.6667, 0.6667, 0.4674], ["C", 0.8333, 0.0, 0.4674], ["C", 0.6667, 0.1667, 0.4674], ["C", 0.8333, 0.5, 0.4674], ["C", 0.0, 0.8333, 0.4674], ["C", 0.0, 0.3333, 0.4674], ["Si", 0.1667, 0.6667, 0.4268], ["Si", 0.3333, 0.0, 0.4268], ["Si", 0.1667, 0.1667, 0.4268], ["Si", 0.3333, 0.5, 0.4268], ["Si", 0.5, 0.8333, 0.4268], ["Si", 0.5, 0.3333, 0.4268], ["Si", 0.6667, 0.6667, 0.4268], ["Si", 0.8333, 0.0, 0.4268], ["Si", 0.6667, 0.1667, 0.4268], ["Si", 0.8333, 0.5, 0.4268], ["Si", 0.0, 0.8333, 0.4268], ["Si", 0.0, 0.3333, 0.4268], ["C", 1.0, 0.5, 0.4134], ["C", 0.1667, 0.8333, 0.4134], ["C", 0.0, 0.0, 0.4134], ["C", 0.1667, 0.3333, 0.4134], ["C", 0.3333, 0.6667, 0.4134], ["C", 0.3333, 0.1667, 0.4134], ["C", 0.5, 0.5, 0.4134], ["C", 0.6667, 0.8333, 0.4134], ["C", 0.5, 1.0, 0.4134], ["C", 0.6667, 0.3333, 0.4134], ["C", 0.8333, 0.6667, 0.4134], ["C", 0.8333, 0.1667, 0.4134], ["Si", 1.0, 0.5, 0.3727], ["Si", 0.1667, 0.8333, 0.3727], ["Si", 0.0, 0.0, 0.3727], ["Si", 0.1667, 0.3333, 0.3727], ["Si", 0.3333, 0.6667, 0.3727], ["Si", 0.3333, 0.1667, 0.3727], ["Si", 0.5, 0.5, 0.3727], ["Si", 0.6667, 0.8333, 0.3727], ["Si", 0.5, 1.0, 0.3727], ["Si", 0.6667, 0.3333, 0.3727], ["Si", 0.8333, 0.6667, 0.3727], ["Si", 0.8333, 0.1667, 0.3727], ["C", 0.1667, 0.6667, 0.3591], ["C", 0.3333, 0.0, 0.3591], ["C", 0.1667, 0.1667, 0.3591], ["C", 0.3333, 0.5, 0.3591], ["C", 0.5, 0.8333, 0.3591], ["C", 0.5, 0.3333, 0.3591], ["C", 0.6667, 0.6667, 0.3591], ["C", 0.8333, 0.0, 0.3591], ["C", 0.6667, 0.1667, 0.3591], ["C", 0.8333, 0.5, 0.3591], ["C", 0.0, 0.8333, 0.3591], ["C", 0.0, 0.3333, 0.3591], ["H", 0.1667, 0.6667, 0.3361], ["H", 0.3333, 0.0, 0.3361], ["H", 0.1667, 0.1667, 0.3361], ["H", 0.3333, 0.5, 0.3361], ["H", 0.5, 0.8333, 0.3361], ["H", 0.5, 0.3333, 0.3361], ["H", 0.6667, 0.6667, 0.3361], ["H", 0.8333, 0.0, 0.3361], ["H", 0.6667, 0.1667, 0.3361], ["H", 0.8333, 0.5, 0.3361], ["H", 0.0, 0.8333, 0.3361], ["H", 0.0, 0.3333, 0.3361], ["Si", 0.0109, 0.5008, 0.0002], ["Si", 0.169, 0.8412, 0.0001], ["Si", 0.0009, 0.0038, 0.0021], ["Si", 0.169, 0.3325, 0.0037], ["Si", 0.3413, 0.6794, 0.9985], ["Si", 0.3351, 0.1676, 0.0004], ["Si", 0.5013, 0.5019, 0.9986], ["Si", 0.6754, 0.8341, 0.0005], ["Si", 0.5052, 0.0105, 0.9992], ["Si", 0.6708, 0.3403, 0.9983], ["Si", 0.8378, 0.6694, 0.997], ["Si", 0.8334, 0.1641, 0.0026], ["C", 0.172, 0.6734, 0.0124], ["C", 0.3369, 0.0023, 0.0142], ["C", 0.1701, 0.1669, 0.0149], ["C", 0.3371, 0.5071, 0.0123], ["C", 0.5087, 0.8417, 0.0117], ["C", 0.5024, 0.3366, 0.0127], ["C", 0.6691, 0.6643, 0.0128], ["C", 0.8352, 1.0, 0.0156], ["C", 0.6705, 0.1739, 0.0134], ["C", 0.841, 0.5042, 0.0108], ["C", 0.9992, 0.8344, 0.0134], ["C", 0.0012, 0.333, 0.0151], ["Si", 0.1679, 0.6682, 0.0537], ["Si", 0.334, 0.0001, 0.0543], ["Si", 0.1673, 0.1659, 0.055], ["Si", 0.3348, 0.5022, 0.0539], ["Si", 0.5015, 0.8351, 0.0535], ["Si", 0.5003, 0.3337, 0.0537], ["Si", 0.6673, 0.6657, 0.0537], ["Si", 0.8334, 0.9994, 0.0552], ["Si", 0.6667, 0.1681, 0.0541], ["Si", 0.8344, 0.5008, 0.0533], ["Si", 0.9989, 0.8328, 0.054], ["Si", 0.9995, 0.3331, 0.055], ["C", 0.1667, 0.5, 0.0676], ["C", 0.3333, 0.8333, 0.0676], ["C", 0.1667, 1.0, 0.0676], ["C", 0.3333, 0.3333, 0.0676], ["C", 0.5, 0.6667, 0.0676], ["C", 0.5, 0.1667, 0.0676], ["C", 0.6667, 0.5, 0.0676], ["C", 0.8333, 0.8333, 0.0676], ["C", 0.6667, 1.0, 0.0676], ["C", 0.8333, 0.3333, 0.0676], ["C", 0.0, 0.6667, 0.0676], ["C", 0.0, 0.1667, 0.0676], ["Si", 0.1667, 0.5, 0.1083], ["Si", 0.3333, 0.8333, 0.1083], ["Si", 0.1667, 1.0, 0.1083], ["Si", 0.3333, 0.3333, 0.1083], ["Si", 0.5, 0.6667, 0.1083], ["Si", 0.5, 0.1667, 0.1083], ["Si", 0.6667, 0.5, 0.1083], ["Si", 0.8333, 0.8333, 0.1083], ["Si", 0.6667, 1.0, 0.1083], ["Si", 0.8333, 0.3333, 0.1083], ["Si", 0.0, 0.6667, 0.1083], ["Si", 0.0, 0.1667, 0.1083], ["C", 0.1667, 0.6667, 0.1218], ["C", 0.3333, 0.0, 0.1218], ["C", 0.1667, 0.1667, 0.1218], ["C", 0.3333, 0.5, 0.1218], ["C", 0.5, 0.8333, 0.1218], ["C", 0.5, 0.3333, 0.1218], ["C", 0.6667, 0.6667, 0.1218], ["C", 0.8333, 0.0, 0.1218], ["C", 0.6667, 0.1667, 0.1218], ["C", 0.8333, 0.5, 0.1218], ["C", 0.0, 0.8333, 0.1218], ["C", 0.0, 0.3333, 0.1218], ["Si", 0.1667, 0.6667, 0.1624], ["Si", 0.3333, 0.0, 0.1624], ["Si", 0.1667, 0.1667, 0.1624], ["Si", 0.3333, 0.5, 0.1624], ["Si", 0.5, 0.8333, 0.1624], ["Si", 0.5, 0.3333, 0.1624], ["Si", 0.6667, 0.6667, 0.1624], ["Si", 0.8333, 0.0, 0.1624], ["Si", 0.6667, 0.1667, 0.1624], ["Si", 0.8333, 0.5, 0.1624], ["Si", 0.0, 0.8333, 0.1624], ["Si", 0.0, 0.3333, 0.1624], ["C", 1.0, 0.5, 0.1758], ["C", 0.1667, 0.8333, 0.1758], ["C", 0.0, 0.0, 0.1758], ["C", 0.1667, 0.3333, 0.1758], ["C", 0.3333, 0.6667, 0.1758], ["C", 0.3333, 0.1667, 0.1758], ["C", 0.5, 0.5, 0.1758], ["C", 0.6667, 0.8333, 0.1758], ["C", 0.5, 1.0, 0.1758], ["C", 0.6667, 0.3333, 0.1758], ["C", 0.8333, 0.6667, 0.1758], ["C", 0.8333, 0.1667, 0.1758], ["Si", 1.0, 0.5, 0.2165], ["Si", 0.1667, 0.8333, 0.2165], ["Si", 0.0, 0.0, 0.2165], ["Si", 0.1667, 0.3333, 0.2165], ["Si", 0.3333, 0.6667, 0.2165], ["Si", 0.3333, 0.1667, 0.2165], ["Si", 0.5, 0.5, 0.2165], ["Si", 0.6667, 0.8333, 0.2165], ["Si", 0.5, 1.0, 0.2165], ["Si", 0.6667, 0.3333, 0.2165], ["Si", 0.8333, 0.6667, 0.2165], ["Si", 0.8333, 0.1667, 0.2165], ["C", 0.1667, 0.6667, 0.2301], ["C", 0.3333, 0.0, 0.2301], ["C", 0.1667, 0.1667, 0.2301], ["C", 0.3333, 0.5, 0.2301], ["C", 0.5, 0.8333, 0.2301], ["C", 0.5, 0.3333, 0.2301], ["C", 0.6667, 0.6667, 0.2301], ["C", 0.8333, 0.0, 0.2301], ["C", 0.6667, 0.1667, 0.2301], ["C", 0.8333, 0.5, 0.2301], ["C", 0.0, 0.8333, 0.2301], ["C", 0.0, 0.3333, 0.2301], ["H", 0.1667, 0.6667, 0.2531], ["H", 0.3333, 0.0, 0.2531], ["H", 0.1667, 0.1667, 0.2531], ["H", 0.3333, 0.5, 0.2531], ["H", 0.5, 0.8333, 0.2531], ["H", 0.5, 0.3333, 0.2531], ["H", 0.6667, 0.6667, 0.2531], ["H", 0.8333, 0.0, 0.2531], ["H", 0.6667, 0.1667, 0.2531], ["H", 0.8333, 0.5, 0.2531], ["H", 0.0, 0.8333, 0.2531], ["H", 0.0, 0.3333, 0.2531], ["O", 0.065, 0.9046, 0.8609], ["O", 0.9622, 0.4586, 0.6229], ["Si", 0.4285, 0.7876, 0.824], ["O", 0.5668, 0.5824, 0.8677], ["N", 0.0304, 0.8923, 0.6674], ["Si", 0.3068, 0.8012, 0.7696], ["Si", 0.3151, 0.3225, 0.7487], ["O", 0.2845, 0.7325, 0.907], ["N", 0.3686, 0.0378, 0.6647], ["O", 0.3673, 0.4844, 0.8234], ["Si", 0.1319, 0.0395, 0.8826], ["N", 0.8424, 0.2935, 0.7726], ["O", 0.8233, 0.1888, 0.8852], ["N", 0.0678, 0.4609, 0.8771], ["Si", 0.2715, 0.5074, 0.797], ["Si", 0.2176, 0.6507, 0.8754], ["Si", 0.932, 0.3467, 0.8996], ["Si", 0.7891, 0.3422, 0.7384], ["O", 0.8263, 0.1368, 0.9682], ["O", 0.0098, 0.9982, 0.6203], ["O", 0.124, 0.3323, 0.6245], ["O", 0.6719, 0.5431, 0.9152], ["O", 0.9723, 0.1152, 0.7702], ["O", 0.2434, 0.4995, 0.9288], ["O", 0.187, 0.8337, 0.7836], ["N", 0.4096, 0.3565, 0.7168], ["Si", 0.3549, 0.6708, 0.9298], ["N", 0.3341, 0.6994, 0.7944], ["Si", 0.7732, 0.4979, 0.9386], ["N", 0.0958, 0.4539, 0.8104], ["O", 0.6958, 0.9911, 0.7596], ["N", 0.8785, 0.0096, 0.6699], ["Si", 0.8956, 0.8999, 0.645], ["O", 0.0009, 0.0105, 0.7207], ["Si", 0.5184, 0.0717, 0.6853], ["N", 0.7213, 0.8658, 0.6296], ["O", 0.8561, 0.4413, 0.9165], ["O", 0.4958, 0.031, 0.6204], ["O", 0.3427, 0.6524, 0.6284], ["O", 0.3004, 0.1584, 0.8731], ["O", 0.3515, 0.4614, 0.6675], ["Si", 0.0241, 0.3805, 0.6437], ["O", 0.3576, 0.7128, 0.9634], ["Si", 0.4782, 0.6172, 0.8436], ["Si", 0.5046, 0.5176, 0.9284], ["Si", 0.9387, 0.4385, 0.7938], ["N", 0.364, 0.6803, 0.8559], ["O", 0.6845, 0.1726, 0.7293], ["N", 0.989, 0.275, 0.9268], ["O", 0.2197, 0.1482, 0.7552], ["Si", 0.0376, 0.3918, 0.6958], ["N", 0.5838, 0.7643, 0.8233], ["O", 0.4986, 0.5028, 0.963], ["Si", 0.8608, 0.0536, 0.8854], ["Si", 0.4967, 0.18, 0.9495], ["O", 0.2625, 0.721, 0.7383], ["O", 0.5291, 0.9606, 0.8312], ["O", 0.9461, 0.7464, 0.8165], ["O", 0.4498, 0.9621, 0.7676], ["Si", 0.8435, 0.8473, 0.9461], ["O", 0.7974, 0.6248, 0.6263], ["N", 0.8373, 0.6705, 0.9576], ["O", 0.5901, 0.3565, 0.8736], ["O", 0.6376, 0.0491, 0.6671], ["Si", 0.9942, 0.7433, 0.8489], ["Si", 0.5746, 0.0163, 0.7426], ["Si", 0.4403, 0.2576, 0.8919], ["Si", 0.044, 0.0322, 0.7539], ["O", 0.1623, 0.8663, 0.9656], ["N", 0.2952, 0.4339, 0.7682], ["N", 0.1125, 0.6818, 0.8516], ["N", 0.3317, 0.1551, 0.9631], ["O", 0.1549, 0.3531, 0.7106], ["N", 0.8359, 0.9689, 0.92], ["Si", 0.6781, 0.5308, 0.8762], ["Si", 0.4597, 0.148, 0.6359], ["O", 0.9438, 0.41, 0.7203], ["O", 0.842, 0.6343, 0.868], ["N", 0.9994, 0.006, 0.9635], ["N", 0.6555, 0.3463, 0.9603], ["O", 0.9269, 0.277, 0.6708], ["O", 0.7071, 0.8294, 0.9661], ["Si", 0.5893, 0.387, 0.7062], ["O", 0.8738, 0.4375, 0.8275], ["N", 0.4688, 0.9513, 0.7128], ["O", 0.3898, 0.7061, 0.6868], ["O", 0.7983, 0.0727, 0.8119], ["Si", 0.3229, 0.7866, 0.706], ["N", 0.1317, 0.5111, 0.6683], ["Si", 0.3106, 0.588, 0.6613], ["O", 0.5015, 0.665, 0.9207], ["Si", 0.679, 0.9439, 0.8313], ["O", 0.3298, 0.1636, 0.621], ["O", 0.1973, 0.7909, 0.687], ["O", 0.9835, 0.8684, 0.7666], ["Si", 0.2807, 0.3384, 0.692], ["O", 0.4063, 0.3684, 0.9115], ["O", 0.0296, 0.1135, 0.8778], ["Si", 0.0345, 0.494, 0.8414], ["Si", 0.7561, 0.0281, 0.6496], ["O", 0.7493, 0.9444, 0.8626], ["O", 0.4865, 0.1716, 0.915], ["O", 0.6358, 0.491, 0.6758], ["Si", 0.1701, 0.0076, 0.9487], ["O", 0.5192, 0.5001, 0.6242], ["N", 0.6212, 0.317, 0.6281], ["O", 0.0407, 0.4903, 0.9656], ["O", 0.1845, 0.1757, 0.6796], ["Si", 0.1071, 0.4027, 0.9482], ["Si", 0.1908, 0.8906, 0.6606], ["Si", 0.0131, 0.7552, 0.7846], ["O", 0.512, 0.0475, 0.9644], ["Si", 0.0294, 0.0307, 0.6868], ["O", 0.1564, 0.3148, 0.9691], ["Si", 0.9194, 0.1113, 0.9436], ["Si", 0.8278, 0.1222, 0.7777], ["N", 0.1306, 0.9822, 0.9155], ["Si", 0.6458, 0.483, 0.6411], ["O", 0.9563, 0.5835, 0.7772], ["O", 0.571, 0.2414, 0.6897], ["O", 0.1728, 0.8314, 0.6269], ["O", 0.8224, 0.1536, 0.6235], ["N", 0.6998, 0.4302, 0.734]]}, "definitions": "The barrier for holes is the channel's valence edge less the insulator's, and that for electrons is the insulator's conduction edge less the channel's. By our own rule, the glass's valence edge passes over one filled level for every 20 anions, which in oxides usually puts it 0.2 to 0.7 eV under the highest, and with nitrogen can put it further. Its conduction edge passes over up to as many empty levels that are spread over fewer than ten atoms.", "run_times": ["r²SCAN and HSE06 on the channel's crystal (8 atoms): 8 s on 16 vCPUs (Intel Xeon).", "melt, quench and vibrations of the glass with PET-MAD, 6 runs (118 atoms): 2,823 to 2,901 s each on 4 vCPUs (AMD EPYC).", "r²SCAN relaxation of the glass in the DFT code, 6 runs (118 atoms): 81 to 374 s each on 16 vCPUs (AMD EPYC, Intel Xeon).", "levels of the glass in the DFT code, once with HSE06 and twice with dielectric-dependent PBE0, 6 runs (118 atoms): 159 to 203 s each on 16 vCPUs (AMD EPYC).", "melt and quench of the insulator on the channel with PET-MAD, 10 runs (291 atoms): 828 to 2,012 s each on 16 vCPUs (AMD EPYC, Intel Xeon).", "r²SCAN relaxation of the stack in the DFT code, 10 runs (387 atoms): 128 to 334 s each on 16 vCPUs (AMD EPYC, Intel Xeon)."]}